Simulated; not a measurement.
{"formula": "K2VBr6", "space_group": "C2/m", "property": "band gap", "method": {"name": "HSE06, without phonons or spin–orbit coupling", "program": "dft", "known_error": "In our tests on 44 magnetic insulators of 3d metals, HSE06 missed the measured gap, mostly an edge of absorption, by 0.7 eV on average, and was usually too wide."}, "notes": ["The least direct gap is taken within one spin.", "HSE06 can hold up moments and open a false gap in a compound that is really a metal, as many with one d electron or a mixed valence are.", "Coordinates of k are in the reciprocal axes of the conventional cell.", "The remaining notes are on the crystal's structure and ground state.", "r²SCAN+U+rVV10 can choose the wrong magnetic order, or give one to a crystal that really has none.", "A U can give moments to a compound with one d electron that really has none, as it does the metal SrVO₃, and VO₂, whose ions really pair.", "With a U, an order of the d orbitals can distort a crystal far more than it really does."], "caution": "The crystal's structure or ground state is in some doubt; see the notes after the results.", "values": {"band_gap_eV": 1.61, "gap_type": "indirect", "valence_top_at": "Γ", "conduction_bottom_at": "zone-boundary point k = (0, 1, 0)", "least_direct_gap_eV": 1.67, "least_direct_gap_at": "Γ", "sizes_of_the_largest_moments_within_atomic_spheres_μB": {"V": 1.04}}, "structure": {"cell": {"a": 9.846, "b": 10.851, "c": 6.974, "beta": 134.63}, "sites": [["K", "4h", 0, 0.2495, 0.5], ["V", "2a", 0, 0, 0], ["Br", "4g", 0, 0.2325, 0], ["Br", "4i", 0.1994, 0, 0.9061], ["Br", "4i", 0.2913, 0, 0.4875]], "relaxed_in": "r²SCAN+U+rVV10 (U = 1 eV on V)", "starting_structure": "a calculated one, made by putting other elements into a structure from the Materials Project or the Crystallography Open Database and relaxing it with the learned potential PET-OMat"}, "ground_state": {"method": "r²SCAN+U+rVV10", "program": "dft", "energy_above_hull_meV_per_atom": 3, "band_gap_eV": 0.77, "magnetic_order": "ferromagnetic", "kind_of_order_is_decided_in_this_method": false}, "notes_on_the_results": {"notes": ["Both edges belong to the majority spin.", "The remaining notes are on the crystal's structure and ground state.", "The magnetic order is undecided, since the lowest states are too close to rank with confidence.", "The gap depends on the order: in r²SCAN+U+rVV10 and on the same k-points, another state, with opposed spins and no net moment, has a gap that is 0.22 eV wider."]}, "run_times": {"this_property": ["HSE06 single point with band energies (9 atoms, 3×3×3 k-mesh, bands at 9 k-points, spin-polarised): 48 s on 16 vCPUs (Intel Xeon)."]}}